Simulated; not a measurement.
{"material": "amorphous SiO₂/largely crystalline HfO₂ with an oxide layer of 75% Nb and 25% Lu", "family": "dipole layers between amorphous silica and largely crystalline hafnia", "design": {"dopant": "Lu", "codopant": "Nb", "share": 75}, "added_cations_1e14_per_cm2": {"Lu": 1.81, "Nb": 5.44}, "method": "Learned potentials made this structure. NEP89 quenched the two films, and PET-MAD relaxed them, and then, with every mass set to 25 u, melted the middle of the stack at 5000 K, held it at 3200 K for 4.5 ps, cooled it to 1400 K in 9 ps and then to 100 K, and relaxed it. r²SCAN at 500 eV (PAW, Γ point, dipole correction) then relaxed it for up to 12 steps, towards 0.12 eV/Å. Atoms tagged 0 stayed where the potentials put them, and those tagged 2 moved as one body. The undoped stacks' and crystalline oxides' values were calculated beforehand in the DFT code, with the same PAW files. A threshold shift is the vacuum step of a blank, which is the same stack with a layer of HfO₂, less this stack's.", "check_against_measurements": "This method missed its check: for six elements, differences between mean shifts were 0.32 V off, where 0.25 was allowed and predicting no change gives 0.44. That supports a large change's direction, and not its size. The other quantities are unchecked. No measured shift was compared for Lu. No measured shift was compared for Nb.", "limits": "There is no silicon channel, gate metal or fixed charge, and the layer was put at the interface by hand. The potentials have no explicit long-range electrostatics. PET-MAD's energies favour large dipoles more than r²SCAN's do, so it probably exaggerates differences between layers. The slab's free faces can set its gap. The melt's height is fixed by an assumed volume for each oxide, which the added thickness mostly repeats.", "note": "This is one small glass. Its step scatters from glass to glass by 0.6 to 1.2 V, depending on the layer, so only the mean of many is a prediction. A state's shares are as the DFT code divides it among the atoms, and another division would give other shares.", "zero_of_the_shifts": "The blank only adds HfO₂ to HfO₂, which should shift nothing, yet its vacuum step lies 0.26 ± 0.05 V from that of the stack with no layer, for an unknown cause. So the zero of these shifts is unsure by about that much, and those from the blank were mostly more negative than the measured ones. This layer's mean shift is negative from the blank and positive from the stack with no layer, so the calculation doesn't show which way it moves a threshold.", "threshold_shift_of_all_cells_V": {"mean": -0.07, "standard_error": 0.066, "cells": 128, "mean_from_the_stack_with_no_layer": 0.194}, "r2SCAN": {"vacuum_step_hafnia_less_silica_eV": -1.684, "slab_gap_eV": 3.033, "highest_filled_state_shares": {"O": 0.94, "Si": 0.0, "Hf": 0.05, "Nb": 0.01, "Lu": 0.0}, "lowest_empty_state_shares": {"O": 0.29, "Si": 0.0, "Hf": 0.02, "Nb": 0.68, "Lu": 0.0}, "threshold_shift_V": 0.768, "largest_force_left_eV_per_angstrom": 0.045, "dopants": {"Lu": {"effective_coordination_number": 4.74, "oxygen_bond_angstrom": 2.171, "share_of_its_oxygens_on_Si": 0.67, "share_of_its_oxygens_on_Hf": 0.11}, "Nb": {"effective_coordination_number": 4.58, "oxygen_bond_angstrom": 1.906, "share_of_its_oxygens_on_Si": 0.32, "share_of_its_oxygens_on_Hf": 0.44}}, "Si_O_Si_bridges": 41, "oxygens_on_one_Si": 14, "O_O_bonds": 0}, "structure_from_the_learned_potentials": {"cell_angstrom": [10.5, 10.5, 30.0], "elements": "O O O O O O O O O O Si O O Si O Si O Si Si Si O O Si O Si Si O O O O O O O O O Si Si Si Si O O O O Si Si Si Si O O O O O O Si O Si Si Si O Si Si O O O Si O O O O O O O O O Hf O O Hf O O O O Hf Hf O Hf Hf O O O O O O O Hf Hf Hf O O O Hf O O O O Hf O O O O O Hf Hf O O O O Hf O O O Hf Hf O O Hf Hf O O O Hf O Hf O O Hf Hf O Hf O Hf O O O Nb Lu O O O O O O O O O Nb O Nb O O O O Lu Nb O O Nb Nb O O", "tags": "11111101011001100110110011000111111010000000110010101101010001010100000021221212222211112112111112211221111222121222221121212211222221111121221111111111111111111111111111", "positions_angstrom": [[10.272, 5.386, 15.637], [4.299, 7.067, 12.961], [9.474, 10.202, 10.927], [1.394, 0.428, 10.032], [8.616, 6.874, 11.1], [8.518, 3.186, 12.399], [4.453, 9.65, 6.913], [0.336, 2.347, 11.364], [8.537, 1.467, 6.464], [6.844, 7.575, 13.002], [1.83, 8.282, 15.719], [7.376, 3.233, 5.152], [0.946, 4.693, 7.153], [4.079, 5.599, 12.3], [5.727, 0.181, 10.745], [6.876, 3.673, 9.075], [5.668, 2.308, 6.676], [5.924, 0.361, 12.334], [1.607, 2.02, 10.398], [7.638, 4.477, 6.192], [7.531, 4.713, 10.119], [6.976, 2.124, 9.569], [7.037, 1.801, 5.937], [3.736, 7.984, 8.972], [10.02, 3.555, 12.035], [10.442, 10.307, 9.654], [4.227, 7.091, 6.565], [0.634, 2.072, 6.745], [2.06, 8.692, 7.047], [9.192, 8.704, 12.965], [5.127, 4.457, 12.829], [4.13, 5.831, 10.665], [7.51, 0.246, 12.63], [0.332, 4.041, 13.379], [7.851, 6.577, 16.417], [10.15, 5.696, 7.177], [8.389, 7.349, 12.641], [1.544, 3.213, 7.483], [5.978, 0.838, 9.324], [6.539, 0.26, 5.56], [0.088, 8.867, 8.879], [5.784, 6.479, 8.542], [7.687, 3.846, 7.691], [4.573, 2.698, 7.802], [5.435, 8.074, 12.422], [4.795, 7.011, 9.737], [0.469, 8.68, 7.297], [9.09, 5.178, 6.052], [5.572, 7.943, 10.808], [5.279, 3.87, 8.717], [5.143, 9.572, 12.942], [10.352, 9.984, 6.521], [2.96, 2.294, 11.18], [9.022, 10.233, 12.463], [9.738, 0.863, 8.652], [8.686, 5.802, 15.305], [5.798, 6.813, 6.935], [8.936, 5.561, 10.17], [4.536, 1.378, 8.758], [9.944, 0.983, 7.051], [3.575, 8.362, 7.383], [9.925, 0.664, 13.43], [6.461, 5.6, 6.106], [10.079, 4.778, 10.976], [6.073, 9.755, 6.776], [5.396, 1.756, 12.942], [9.519, 5.755, 8.67], [6.605, 8.215, 6.624], [3.15, 3.108, 7.142], [6.627, 10.364, 8.192], [1.504, 2.949, 9.07], [10.481, 7.232, 6.78], [4.714, 1.292, 23.031], [4.741, 0.523, 15.951], [1.212, 8.013, 24.421], [1.209, 9.267, 22.838], [5.135, 3.491, 16.327], [6.46, 5.428, 23.32], [3.171, 2.639, 20.721], [1.214, 6.541, 23.033], [6.46, 4.053, 24.791], [8.208, 9.269, 22.838], [9.961, 5.43, 23.321], [4.713, 2.761, 24.422], [9.944, 7.67, 20.925], [1.34, 3.758, 20.754], [9.184, 3.359, 16.717], [2.101, 1.616, 14.11], [8.211, 6.544, 23.03], [7.925, 5.673, 19.309], [1.433, 4.986, 19.242], [1.214, 4.015, 22.841], [7.677, 2.426, 17.663], [8.685, 10.225, 19.06], [3.024, 6.416, 19.328], [1.229, 8.905, 20.785], [2.458, 1.155, 19.503], [2.963, 1.614, 24.848], [2.961, 4.054, 24.799], [9.896, 10.477, 16.469], [7.988, 4.168, 20.686], [9.956, 1.615, 24.848], [2.963, 6.865, 24.848], [6.299, 5.194, 21.293], [6.256, 2.867, 20.155], [8.508, 9.025, 20.773], [8.031, 4.28, 15.255], [6.461, 9.305, 24.796], [8.212, 1.296, 23.022], [4.711, 6.543, 23.029], [2.773, 10.447, 21.15], [9.959, 0.179, 23.321], [4.728, 3.949, 20.769], [6.46, 6.862, 24.847], [9.961, 6.864, 24.847], [4.717, 9.268, 22.836], [4.708, 4.016, 22.84], [2.961, 0.179, 23.321], [3.142, 7.919, 20.839], [9.971, 4.951, 21.05], [1.21, 1.291, 23.038], [4.823, 8.96, 20.498], [4.713, 8.013, 24.42], [4.006, 10.06, 18.941], [2.962, 9.306, 24.789], [8.211, 2.763, 24.417], [7.373, 1.259, 19.549], [6.551, 0.034, 21.046], [8.211, 4.021, 22.835], [6.466, 1.612, 24.845], [8.21, 8.013, 24.422], [9.96, 4.056, 24.792], [6.464, 0.176, 23.32], [3.042, 5.241, 21.17], [4.354, 4.657, 18.9], [10.135, 6.122, 19.289], [7.016, 7.17, 18.28], [0.833, 2.14, 19.836], [1.211, 2.764, 24.425], [9.0, 7.84, 18.47], [2.962, 5.426, 23.325], [9.956, 9.306, 24.793], [10.082, 10.242, 21.287], [4.801, 7.474, 18.882], [1.369, 5.155, 14.499], [6.892, 3.318, 13.553], [2.535, 4.047, 15.375], [1.082, 10.058, 18.954], [1.248, 7.457, 19.251], [8.746, 2.432, 20.275], [6.754, 8.162, 20.132], [1.84, 6.99, 14.718], [9.757, 4.531, 18.071], [0.622, 8.114, 16.786], [3.266, 8.596, 16.441], [0.647, 0.854, 14.831], [2.896, 5.831, 17.275], [10.14, 9.402, 17.863], [1.472, 9.634, 14.903], [6.077, 0.59, 18.029], [8.842, 6.272, 13.755], [2.665, 4.999, 12.851], [3.48, 2.804, 13.039], [4.728, 9.586, 17.184], [2.93, 2.443, 17.905], [6.252, 8.635, 16.986], [6.104, 1.835, 16.53], [3.511, 4.077, 17.221], [0.148, 2.335, 15.919], [7.171, 1.779, 15.092]]}, "structure_after_r2SCAN": {"cell_angstrom": [10.5, 10.5, 30.0], "elements": "O O O O O O O O O O Si O O Si O Si O Si Si Si O O Si O Si Si O O O O O O O O O Si Si Si Si O O O O Si Si Si Si O O O O O O Si O Si Si Si O Si Si O O O Si O O O O O O O O O Hf O O Hf O O O O Hf Hf O Hf Hf O O O O O O O Hf Hf Hf O O O Hf O O O O Hf O O O O O Hf Hf O O O O Hf O O O Hf Hf O O Hf Hf O O O Hf O Hf O O Hf Hf O Hf O Hf O O O Nb Lu O O O O O O O O O Nb O Nb O O O O Lu Nb O O Nb Nb O O", "tags": "11111101011001100110110011000111111010000000110010101101010001010100000021221212222211112112111112211221111222121222221121212211222221111121221111111111111111111111111111", "positions_angstrom": [[10.592, 5.253, 15.53], [4.463, 6.882, 12.963], [9.593, 10.123, 10.942], [1.478, 0.388, 9.911], [8.723, 6.767, 11.129], [8.635, 3.011, 12.36], [4.453, 9.65, 6.913], [0.454, 2.208, 11.345], [8.537, 1.467, 6.464], [6.969, 7.487, 13.004], [2.086, 7.929, 15.634], [7.376, 3.233, 5.152], [0.946, 4.693, 7.153], [4.229, 5.449, 12.232], [5.775, 0.149, 10.743], [6.876, 3.673, 9.075], [5.668, 2.308, 6.676], [6.033, 0.203, 12.329], [1.71, 1.956, 10.34], [7.638, 4.477, 6.192], [7.55, 4.686, 10.13], [6.973, 2.123, 9.565], [7.037, 1.801, 5.937], [3.736, 7.984, 8.972], [10.125, 3.418, 11.982], [10.488, 10.306, 9.63], [4.227, 7.091, 6.565], [0.634, 2.072, 6.745], [2.06, 8.692, 7.047], [9.355, 8.529, 12.984], [5.301, 4.31, 12.716], [4.177, 5.78, 10.623], [7.608, 0.006, 12.612], [0.473, 3.9, 13.308], [8.085, 6.151, 16.41], [10.15, 5.696, 7.177], [8.508, 7.194, 12.676], [1.544, 3.213, 7.483], [5.978, 0.838, 9.324], [6.539, 0.26, 5.56], [0.088, 8.867, 8.879], [5.784, 6.479, 8.542], [7.687, 3.846, 7.691], [4.573, 2.698, 7.802], [5.547, 7.941, 12.42], [4.801, 7.0, 9.726], [0.469, 8.68, 7.297], [9.09, 5.178, 6.052], [5.634, 7.876, 10.803], [5.279, 3.87, 8.717], [5.215, 9.434, 12.923], [10.352, 9.984, 6.521], [3.081, 2.214, 11.097], [9.138, 10.049, 12.465], [9.738, 0.863, 8.652], [8.978, 5.486, 15.273], [5.798, 6.813, 6.935], [8.984, 5.479, 10.169], [4.536, 1.378, 8.758], [9.944, 0.983, 7.051], [3.575, 8.362, 7.383], [10.046, 0.465, 13.439], [6.461, 5.6, 6.106], [10.127, 4.631, 10.913], [6.073, 9.755, 6.776], [5.567, 1.594, 13.011], [9.519, 5.755, 8.67], [6.605, 8.215, 6.624], [3.15, 3.108, 7.142], [6.627, 10.364, 8.192], [1.504, 2.949, 9.07], [10.481, 7.232, 6.78], [4.966, 0.616, 22.887], [5.204, -0.005, 15.696], [1.463, 7.337, 24.277], [1.461, 8.591, 22.694], [5.359, 3.013, 16.129], [6.712, 4.752, 23.176], [3.441, 1.999, 20.56], [1.466, 5.865, 22.889], [6.712, 3.378, 24.647], [8.459, 8.593, 22.694], [10.213, 4.754, 23.177], [4.965, 2.085, 24.278], [10.256, 6.997, 20.834], [1.59, 3.125, 20.596], [9.329, 2.748, 16.535], [2.309, 1.213, 13.848], [8.462, 5.868, 22.887], [8.212, 5.068, 19.211], [1.67, 4.325, 19.058], [1.466, 3.339, 22.697], [7.871, 1.887, 17.61], [8.868, 9.646, 18.936], [3.276, 5.783, 19.184], [1.514, 8.252, 20.636], [2.736, 0.536, 19.355], [3.215, 0.938, 24.704], [3.212, 3.378, 24.655], [10.127, 10.111, 16.426], [8.241, 3.528, 20.56], [10.208, 0.939, 24.704], [3.215, 6.189, 24.705], [6.543, 4.571, 21.149], [6.505, 2.265, 20.06], [8.826, 8.345, 20.618], [8.387, 3.952, 15.168], [6.712, 8.629, 24.652], [8.463, 0.621, 22.878], [4.963, 5.867, 22.885], [3.028, 9.801, 21.011], [10.21, -0.497, 23.178], [4.972, 3.34, 20.618], [6.712, 6.186, 24.704], [10.213, 6.189, 24.703], [4.969, 8.592, 22.692], [4.96, 3.34, 22.696], [3.212, -0.497, 23.177], [3.388, 7.268, 20.712], [10.24, 4.287, 20.88], [1.462, 0.616, 22.894], [5.082, 8.314, 20.411], [4.964, 7.337, 24.276], [4.298, 9.408, 18.841], [3.213, 8.63, 24.646], [8.463, 2.087, 24.273], [7.566, 0.644, 19.457], [6.722, -0.579, 20.923], [8.463, 3.345, 22.691], [6.718, 0.936, 24.701], [8.462, 7.337, 24.278], [10.211, 3.38, 24.648], [6.715, -0.5, 23.176], [3.27, 4.597, 21.018], [4.545, 3.977, 18.723], [10.387, 5.503, 19.121], [7.234, 6.57, 18.262], [1.108, 1.515, 19.662], [1.463, 2.088, 24.281], [9.263, 7.302, 18.468], [3.214, 4.75, 23.181], [10.208, 8.63, 24.649], [10.338, 9.588, 21.134], [5.11, 6.724, 18.849], [1.632, 4.867, 14.437], [7.036, 3.166, 13.545], [2.817, 3.584, 15.147], [1.333, 9.454, 18.835], [1.517, 6.821, 19.092], [8.989, 1.793, 20.138], [7.016, 7.537, 20.108], [2.174, 6.676, 14.608], [9.96, 4.008, 17.776], [0.858, 7.692, 16.668], [3.517, 8.196, 16.379], [0.914, 0.503, 14.705], [3.114, 5.245, 17.12], [10.345, 8.934, 17.743], [1.724, 9.289, 14.844], [6.196, 0.175, 17.922], [8.921, 6.057, 13.747], [2.827, 4.802, 12.76], [3.634, 2.626, 12.986], [5.039, 9.154, 17.057], [3.211, 1.763, 17.681], [6.507, 8.136, 17.025], [6.36, 1.388, 16.373], [3.686, 3.477, 17.034], [0.491, 1.963, 15.821], [7.598, 1.548, 15.064]]}, "run_times": ["melt and quench of 2 cells with the learned potential PET-MAD, 64 runs (170 atoms): 2,197 to 5,024 s each on 4 vCPUs (AMD EPYC, Intel Xeon).", "r²SCAN relaxation, 128 runs (170 atoms): 110 to 1,292 s each on 16 vCPUs (AMD EPYC, Intel Xeon).", "HSE06 single point, 4 runs (170 atoms): 473 to 808 s each on 16 vCPUs (AMD EPYC, Intel Xeon)."]}